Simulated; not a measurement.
{"formula": "Mg5SeS4", "space_group": "I4/mmm", "property": "point defect", "of": {"defect": "Se on S's site", "site": ["S", "4e", 0, 0, 0.1018]}, "method": {"name": "HSE06 supercell at one k-point, with the atoms held where r²SCAN left them after a search in PBEsol, and corrected for its size", "program": "VASP 6.6.1, with our DFT code for the band gap and the permittivities, and pydefect 0.10.1 for the correction", "known_error": "This sort of defect wasn't checked systematically, but donors' levels deeper than 0.1 eV were 0.3 eV from measured ones on average, and anion vacancies' 0.5 eV; it binds localised holes less deeply than our study in r²SCAN, by up to 2 eV in the widest gaps."}, "notes": ["An electron that might trap itself beside it wasn't sought. Only the nearest neighbours are listed, so longer bonds may be left out.", "The remaining notes are on the crystal's structure and ground state.", "The gap in r²SCAN is typically 20 to 30% too narrow, by our tests."], "caution": "Some of these results are doubtful; see the notes after them.", "structure": {"cell": {"a": 3.722, "c": 26.274}, "sites": [["Mg", "2a", 0, 0, 0], ["Mg", "4e", 0, 0, 0.2003], ["Mg", "4e", 0, 0, 0.3964], ["Se", "2b", 0, 0, 0.5], ["S", "4e", 0, 0, 0.1018], ["S", "4e", 0, 0, 0.2989]], "relaxed_in": "r²SCAN", "starting_structure": "a calculated one from the Alexandria database"}, "values": {"host_band_gap_eV": 3.51, "stable_charges": [0], "transition_levels": []}, "ground_state": {"method": "r²SCAN", "program": "our DFT code", "energy_above_hull_meV_per_atom": 13, "magnetic_order": "none"}, "notes_on_the_results": {"notes": ["Charges from +2 to −2 were calculated, in a supercell of 90 atoms whose images lie 11.2 Å apart. There, at one mean-value k-point, away from Γ, VASP relaxed 17 defect structures with PBEsol, and then, with r²SCAN, the best at each charge that the defect held. A relaxation stops, often at its first step in the second functional, once it is predicted to gain under 4 meV more in the first or 8 meV in the second, and that gain is counted. One that runs out of steps may have up to 50 meV left. The size correction (after Kumagai and Oba) uses a static permittivity of 15.5 to 15.9 by axis. Of two sites it is on the one that is lowest at a charge of 0, by 0.05 eV in PBEsol. Its other charges were started only there, and on another site its levels may differ.", "VASP then ran HSE06 on three of the defect's structures and on the perfect cell, with the atoms held. Those are the states that were stable in r²SCAN or might become so, and the hybrid hasn't tested any other charge. The valence-band top is the perfect cell's highest level, moved by r²SCAN's step from its k-point to the true top, and the gap of 3.5 eV is HSE06's by our DFT code.", "The defect is neutral at every Fermi level, with no level found in the gap. No positive state was found to be stable in the gap (though the crossing (+2/0) lies only 0.01 eV inside the valence band). No negative state was found to be stable in the gap.", "Counting from the valence-band top, the study from r²SCAN's energies, in the same gap, has (+1/0) at 0.18 eV. That study's energy at a charge of +1 isn't plain r²SCAN's, whose self-interaction tends to spread a carrier. The trapped hole's energy is taken from its orbital, as calculated in the same structure without that carrier.", "At a charge of 0, it has 6 Mg at 2.66 to 2.74 Å, where S had 6 Mg at 2.59 to 2.68 Å.", "HSE06 often makes so wide a gap too narrow, by a few tenths of an eV or, in the widest, by over 2 eV, so levels may lie further from one edge or both than is given, and one just inside the true gap may be missed."]}, "run_times": {"this_property": ["Our DFT code, r²SCAN single point (10 atoms, 49 k-points): 6 s on 4 vCPUs (AMD EPYC).", "Our DFT code, HSE06 single point with band energies (10 atoms, 25 k-points, bands at 4 k-points): 22 s on 16 vCPUs (AMD EPYC).", "Our DFT code, r²SCAN single point with band energies (10 atoms, 144 k-points, bands at 4 k-points): 6 s on 4 vCPUs (AMD EPYC).", "Our DFT code, r²SCAN DFPT Γ-point phonons, permittivity and Born charges with their ground state (10 atoms, 49 k-points, further k-points of its own for the field's response): 23 s on 16 vCPUs (Intel Xeon).", "pydefect, finite-size charge corrections, 22 runs: 2 to 9 s each on 4 vCPUs (AMD EPYC), summing to 83 s.", "Its runs, timed or not, include those on the perfect crystal, and the semilocal search for the defect's structures."]}}